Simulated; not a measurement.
{"molecule": "Ir(PF3)4", "what": "How tetrakis(trifluorophosphine)iridium ionises, takes up an electron and breaks into ions, in the gas", "formula": "F12IrP4", "ligands": {"PF3": "trifluorophosphine"}, "about": "Each species is calculated as one molecule in vacuum, in its lowest form found. Molecules are chosen to fill series, and some have never been made.", "series": ["The ions of M(PF3)4, in the gas", "The ions of Ir(PF3)ₙ, in the gas", "Ions by the loss of PF3 from M(PF3)4, in the gas", "Ions by the loss of PF3 from Ir(PF3)ₙ, in the gas"], "method": {"program": "PySCF 2.15.1, with density fitting. Our own code converges most of its orbitals, by direct minimisation, moves the atoms, and does some of its sums in a faster order.", "structures": "Relaxed in ωB97X-D3(BJ) and def2-TZVP (def2-SVP on C and H past 12 atoms), with core potentials beyond Kr, and with diffuse s and p functions for an anion. Differences of its forces gave the harmonic vibrations. Hirshfeld's charges and spins rest on spherical, spin-restricted Hartree–Fock atoms in their ground configurations, with fractional fillings.", "search": "A neutral's shapes, conformers and spins were searched with the learned potential OrbMol-v2, and then with DFT. Each ion was relaxed in its likely spins, first in def2-SVP, from the neutral's structure, from forms that the potential proposed and, with up to 8 atoms, from stretched and bent ones. It's the lowest form that any start reached, even if its bonds changed. Other isomers weren't searched for, and may lie lower.", "energies": "Differences of single points on those structures, with all electrons and scalar relativity (X2C), in x2c-TZVPPall with diffuse s, p and d functions (on H, x2c-TZVPall with a diffuse s). Each electronic state is the lowest found in ωB97X-D3(BJ), and the other methods start from it. Open shells are unrestricted, and so is a singlet where that was found to lower it. The main method is ωB97M-V, whose VV10 term is added after convergence, and B2GP-PLYP is a double hybrid. Each species has the spin that is lowest in ωB97M-V, unless all three other functionals put another lower. PBE0, and r²SCAN more so, tend to spread a hole or an extra electron too widely, which makes such ions too stable. An anion counts only if it holds its electron, in ωB97M-V and at its own structure, since the energy of one that doesn't depends on the basis.", "shared_terms": "Every method's value includes the same spin–orbit shift, from two-component X2C with Boettger's screening, in a split-valence basis, with 30% exact and 70% non-collinear Slater exchange, whose spin part is scaled where a transition metal's spin would otherwise change. In tests that scaling itself lowered a state by up to 0.14 eV (2% of an ionisation energy), and which states had it isn't recorded. The shift can also miss much of a degenerate level's lowering, which matters most in small radicals of heavy metals. Adiabatic values and thresholds are for 0 K, with the same unscaled zero-point energies. Vertical ones have none. An affinity is positive where the anion lies below the neutral.", "neutrals_whose_search_was_refined_in_PBE0-D3(BJ)_in_dft": ["Ir(PF3)4", "PF3"]}, "checks_against_measurements": ["On 24 measured vertical ionisation energies of transition metals' compounds (d⁰ and d¹⁰ halides and oxides, metallocenes and two carbonyls), ωB97M-V is off by a mean of 0.22 eV (2.3%), which passes the limit of 5% that was set beforehand, as do its trends. It had no case like this one, so this counts as unchecked.", "On 23 measured adiabatic ionisation energies of transition metals' compounds (small oxides, carbonyls, Cp compounds and three monofluorides), ωB97M-V is off by a mean of 0.22 eV (2.9%), which passes the limit of 5% that was set beforehand, as do its trends. It had no case like this one, so this counts as unchecked.", "On 36 measured adiabatic electron affinities of transition metals' compounds (mostly oxides and carbonyls, with only two halides), ωB97M-V is off by a mean of 0.20 eV (9.8%), which passes the limit of 12% that was set beforehand, as do its trends. It had no case like this one, so this counts as unchecked.", "On 14 measured vertical detachment energies (two thirds of them of metal halides' closed-shell anions), ωB97M-V is off by a mean of 0.13 eV (2.7%), but that is too few to judge. It gave no value for 1 more. Its mean signed error is -2.0%, and its largest is 0.22 eV. Its differences between related molecules are 17% off, and 5 of the 5 that are clearly not zero have the right sign. The other methods' mean errors are PBE0-D3(BJ) 11.1% on 14, r²SCAN-D4 15.0% on 14, B2GP-PLYP-D3(BJ) 5.4% on 14, CCSD(T) 1.2% on 14.", "On 16 measured thresholds of dissociative ionisation (of halomethanes, three hydrides and three carbonyls), ωB97M-V is off by a mean of 0.25 eV (2.1%), which passes the limit of 3% that was set beforehand, as do its trends. It had no case like this one, so this counts as unchecked.", "Vertical affinities and the other thresholds have no check of their own."], "check_of_the_search": "120 of these molecules, of up to 25 atoms, were drawn at random and calculated again from other starts, with twice the search. Of 63 main-group ones, 59 kept their ionisation energies and adiabatic affinity within 0.05 eV (about 0.5% of an ionisation energy), and in 1 a value changed by over 0.2 eV or only one search found the ion. Of 57 with a transition metal, 54 kept their ionisation energies and adiabatic affinity within 0.05 eV (about 0.5% of an ionisation energy), and in none a value changed by over 0.2 eV or only one search found the ion.", "check_in_a_second_code": "Psi4 1.11 repeated ωB97M-V's single points for 56 small molecules drawn at random, from its own first guess and with no search for the electronic state. Of 99 adiabatic ionisation energies and affinities, 88 agree within 0.02 eV (about 0.2% of an ionisation energy, or 1% of an affinity), and 9 differ by over 0.1 eV. In 8 of those Psi4's total energies are the higher, as they would be if it stopped in a higher state. The median difference is 0.3 meV. ", "ionisation": {"vertical_ionisation_energy": {"eV": {"ωB97M-V": 8.11, "PBE0-D3(BJ)": 8.11, "r²SCAN-D4": 8.04, "B2GP-PLYP-D3(BJ)": 8.18}, "agreement": "They agree on its sign, and span 0.14 eV (2% of ωB97M-V's).", "of_which_eV": {"spin–orbit": 0.0}}, "adiabatic_ionisation_energy": {"eV": {"ωB97M-V": 6.97, "PBE0-D3(BJ)": 7.03, "r²SCAN-D4": 7.06, "B2GP-PLYP-D3(BJ)": 6.99}, "agreement": "They agree on its sign, and span 0.09 eV (1% of ωB97M-V's).", "of_which_eV": {"zero-point": 0.05, "spin–orbit": 0.06}}, "the_ion's_relaxation_from_the_neutral's_structure_in_ωB97M-V_eV": -1.25, "the_orbital_that_is_emptied_in_ωB97M-V": {"percent_on": {"P 3p": 34, "Ir 5d": 23, "P 3s": 16, "F 2p": 12, "beyond the free atoms' filled and partly filled shells": 13}, "rms_radius_Å": 2.0, "without_that_electron_it_is_a": "singlet"}}, "attachment": {"vertical_electron_affinity": {"eV": {"ωB97M-V": 2.89, "PBE0-D3(BJ)": 2.81, "r²SCAN-D4": 2.71, "B2GP-PLYP-D3(BJ)": 3.03}, "agreement": "They agree on its sign, and span 0.32 eV (11% of ωB97M-V's).", "of_which_eV": {"spin–orbit": 0.01}}, "adiabatic_electron_affinity": {"eV": {"ωB97M-V": 4.0, "PBE0-D3(BJ)": 3.9, "r²SCAN-D4": 3.88, "B2GP-PLYP-D3(BJ)": 4.09}, "agreement": "They agree on its sign, and span 0.21 eV (5% of ωB97M-V's).", "of_which_eV": {"zero-point": 0.04, "spin–orbit": 0.0}}, "anion's_vertical_detachment_energy": {"eV": {"ωB97M-V": 4.87, "PBE0-D3(BJ)": 4.82, "r²SCAN-D4": 4.7, "B2GP-PLYP-D3(BJ)": 5.1}, "agreement": "They agree on its sign, and span 0.40 eV (8% of ωB97M-V's).", "of_which_eV": {"spin–orbit": -0.04}}, "the_ion's_relaxation_from_the_neutral's_structure_in_ωB97M-V_eV": -1.08, "the_extra_electron's_orbital_in_the_relaxed_anion_in_ωB97M-V": {"percent_on": {"Ir 5d": 40, "P 3p": 27, "P 3s": 14, "F 2p": 11, "beyond the free atoms' filled and partly filled shells": 7}, "rms_radius_Å": 1.9, "without_that_electron_it_is_a": "doublet"}}, "breaking": {"a_threshold_is": "The least energy that an electron has to bring, for two parts at rest in their lowest forms. An ion can appear later than that, since no barrier or rate of breaking is calculated, and attachment happens only at the molecule's resonances, which aren't calculated either. A negative threshold means that the step gives out energy. To break a bond into neutrals or an ion pair, an electron usually has to excite the molecule first, which can take several eV more than the energy given. Only the breaks that are listed were calculated, and another, such as one within a ligand or the loss of H2 or HX, may need less.", "breaks": [{"parts": [{"species": "Ir(PF3)3", "name": "tris(trifluorophosphine)iridium", "spins": {"Ir(PF3)3": "doublet", "Ir(PF3)3⁺": "singlet", "Ir(PF3)3⁻": "singlet"}, "in_ωB97M-V_eV": {"adiabatic ionisation energy": 7.42, "adiabatic electron affinity": 3.25}}, {"species": "PF3", "name": "phosphorus trifluoride", "spins": {"PF3": "singlet", "PF3⁺": "doublet", "PF3⁻": "doublet"}, "in_ωB97M-V_eV": {"adiabatic ionisation energy": 11.4, "adiabatic electron affinity": -0.36}}], "thresholds": [{"bond dissociation energy at 0 K": "Ir(PF3)4 → Ir(PF3)3 + PF3", "eV": {"ωB97M-V": 1.75, "PBE0-D3(BJ)": 1.88, "r²SCAN-D4": 1.9, "B2GP-PLYP-D3(BJ)": 1.89}, "agreement": "They agree on its sign, and span 0.15 eV (9% of ωB97M-V's).", "of_which_eV": {"zero-point": -0.07, "spin–orbit": 0.03}}, {"dissociative ionisation": "e⁻ + Ir(PF3)4 → Ir(PF3)3⁺ + PF3 + 2 e⁻", "eV": {"ωB97M-V": 9.17, "PBE0-D3(BJ)": 9.35, "r²SCAN-D4": 9.4, "B2GP-PLYP-D3(BJ)": 9.36}, "agreement": "They agree on its sign, and span 0.23 eV (3% of ωB97M-V's).", "of_which_eV": {"zero-point": -0.02, "spin–orbit": 0.05}, "dissociation_energy_of_Ir(PF3)4⁺_into_these_in_ωB97M-V_eV": 2.2}, {"dissociative ionisation": "e⁻ + Ir(PF3)4 → Ir(PF3)3 + PF3⁺ + 2 e⁻", "eV": {"ωB97M-V": 13.15, "PBE0-D3(BJ)": 13.06, "r²SCAN-D4": 12.92, "B2GP-PLYP-D3(BJ)": 13.15}, "agreement": "They agree on its sign, and span 0.23 eV (2% of ωB97M-V's).", "of_which_eV": {"zero-point": -0.04, "spin–orbit": 0.03}, "dissociation_energy_of_Ir(PF3)4⁺_into_these_in_ωB97M-V_eV": 6.18}, {"dissociative attachment": "e⁻ + Ir(PF3)4 → Ir(PF3)3⁻ + PF3", "eV": {"ωB97M-V": -1.51, "PBE0-D3(BJ)": -1.35, "r²SCAN-D4": -1.33, "B2GP-PLYP-D3(BJ)": -1.53}, "agreement": "They agree on its sign, and span 0.20 eV (13% of ωB97M-V's).", "of_which_eV": {"zero-point": -0.11, "spin–orbit": 0.03}, "dissociation_energy_of_Ir(PF3)4⁻_into_these_in_ωB97M-V_eV": 2.5}, {"dissociative attachment": "e⁻ + Ir(PF3)4 → Ir(PF3)3 + PF3⁻", "eV": {"ωB97M-V": 2.11, "PBE0-D3(BJ)": 2.09, "r²SCAN-D4": 2.07, "B2GP-PLYP-D3(BJ)": 2.23}, "agreement": "They agree on its sign, and span 0.16 eV (8% of ωB97M-V's).", "of_which_eV": {"zero-point": -0.15, "spin–orbit": 0.03}, "dissociation_energy_of_Ir(PF3)4⁻_into_these_in_ωB97M-V_eV": 6.11}, {"ion pair": "e⁻ + Ir(PF3)4 → Ir(PF3)3⁺ + PF3⁻ + e⁻", "eV": {"ωB97M-V": 9.53, "PBE0-D3(BJ)": 9.56, "r²SCAN-D4": 9.57, "B2GP-PLYP-D3(BJ)": 9.7}, "agreement": "They agree on its sign, and span 0.17 eV (2% of ωB97M-V's).", "of_which_eV": {"zero-point": -0.1, "spin–orbit": 0.05}}]}], "notes": ["In ωB97M-V the lowest dissociative ionisation here is e⁻ + Ir(PF3)4 → Ir(PF3)3⁺ + PF3 + 2 e⁻, at 9.17 eV. It's the lowest in the other methods too.", "In ωB97M-V the lowest dissociative attachment here is e⁻ + Ir(PF3)4 → Ir(PF3)3⁻ + PF3, at -1.51 eV. It's the lowest in the other methods too."]}, "structures": [{"species": "Ir(PF3)4", "spin": "doublet", "⟨S²⟩_in_ωB97M-V": 0.75, "in_ωB97X-D3(BJ)": {"parts": [{"part": "Ir", "count": 1, "Hirshfeld_charge_e": -0.24, "Hirshfeld_spin": 0.42}, {"part": "PF3", "count": 4, "distances_Å": {"Ir–P": 2.2}, "Hirshfeld_charge_e": 0.06, "Hirshfeld_spin": 0.14}], "angles_degrees": {"P–Ir–P": [98, 99, 133, 136]}, "zero_point_energy_eV": 1.184, "atoms_Å": "Ir 0.000 0.000 0.000; F -0.126 1.347 -2.941; P 0.193 0.016 -2.192; F 1.554 -0.296 -2.888; F -0.704 -0.947 -3.028; F 1.349 -2.920 0.353; P -0.025 -2.182 0.311; F -0.636 -2.764 1.623; F -0.741 -3.125 -0.705; F -1.885 2.065 1.671; P -1.627 0.556 1.375; F -1.658 0.034 2.845; F -3.080 0.145 0.979; F 2.634 1.855 -0.483; P 1.391 1.651 0.438; F 0.894 3.130 0.468; F 2.121 1.647 1.817"}}, {"species": "Ir(PF3)4⁺", "spin": "singlet", "spins_relaxed": ["singlet", "triplet"], "starts_relaxed": {"by the learned potential": 22, "by DFT": 3}, "in_ωB97X-D3(BJ)": {"parts": [{"part": "Ir", "count": 1, "Hirshfeld_charge_e": -0.19}, {"part": "PF3", "count": 4, "distances_Å": {"Ir–P": 2.256}, "Hirshfeld_charge_e": 0.3}], "angles_degrees": {"P–Ir–P": [90, 91, 170]}, "zero_point_energy_eV": 1.232, "atoms_Å": "Ir 0.000 0.000 0.000; F 0.902 1.050 -2.921; P 0.880 -0.227 -2.065; F 2.332 -0.707 -2.193; F 0.151 -1.203 -3.005; F 0.329 -3.149 -0.662; P -0.656 -2.158 -0.020; F -0.877 -2.810 1.357; F -1.964 -2.513 -0.740; F -1.647 1.823 2.110; P -1.212 0.367 1.866; F -0.597 -0.001 3.222; F -2.566 -0.361 1.932; F 2.302 2.232 -0.508; P 0.957 2.032 0.213; F 0.168 3.258 -0.263; F 1.327 2.441 1.649"}}, {"species": "Ir(PF3)4⁻", "spin": "singlet", "starts_relaxed": {"by the learned potential": 22, "by DFT": 2}, "in_ωB97X-D3(BJ)": {"parts": [{"part": "Ir", "count": 1, "Hirshfeld_charge_e": -0.35}, {"part": "PF3", "count": 4, "distances_Å": {"Ir–P": 2.166}, "Hirshfeld_charge_e": -0.16}], "angles_degrees": {"P–Ir–P": [109, 110]}, "zero_point_energy_eV": 1.147, "atoms_Å": "Ir 0.000 0.000 0.000; F -1.598 0.600 -2.809; P -0.276 0.021 -2.149; F 0.717 0.805 -3.107; F -0.267 -1.319 -2.999; F 1.665 -2.450 1.427; P 0.335 -2.034 0.668; F -0.645 -2.739 1.698; F 0.367 -3.249 -0.353; F -1.705 2.049 1.924; P -1.773 0.789 0.962; F -2.648 -0.096 1.947; F -3.007 1.321 0.117; F 2.534 2.004 -0.598; P 1.710 1.227 0.514; F 1.573 2.474 1.486; F 2.984 0.620 1.239"}}], "run_times": ["ωB97X-D3(BJ) relaxations of a neutral species, with its vibrations, and its single points in four functionals and with spin–orbit coupling, and its ions at that structure, its Hartree–Fock orbitals and its dipole in small fields, in PySCF (17 atoms): 3,162 s on 32 vCPUs (AMD EPYC).", "search over the ions' shapes, conformers and spins, with the learned potential OrbMol-v2, 3 runs (4 to 17 atoms): 19 to 81 s each on 4 vCPUs (AMD EPYC, Intel Xeon).", "ωB97X-D3(BJ) relaxations of a cation, with its vibrations, and its single points in four functionals and with spin–orbit coupling, in PySCF (17 atoms): 2,029 s on 32 vCPUs (AMD EPYC).", "ωB97X-D3(BJ) relaxations of an anion, with its vibrations, and its single points in four functionals and with spin–orbit coupling, in PySCF (17 atoms): 3,493 s on 32 vCPUs (AMD EPYC).", "search over shapes, conformers and spins, with the learned potential OrbMol-v2 (13 atoms): 30 s on 4 vCPUs (AMD EPYC).", "ωB97X-D3(BJ) relaxations of a neutral species, with its vibrations, and its single points in four functionals and with spin–orbit coupling, and its ions at that structure, its Hartree–Fock orbitals and its dipole in small fields, in PySCF (13 atoms): 4,420 s on 16 vCPUs (Intel Xeon).", "ωB97X-D3(BJ) relaxations of a cation, with its vibrations, and its single points in four functionals and with spin–orbit coupling, in PySCF (13 atoms): 1,705 s on 16 vCPUs (AMD EPYC).", "ωB97X-D3(BJ) relaxations of an anion, with its vibrations, and its single points in four functionals and with spin–orbit coupling, in PySCF (13 atoms): 2,468 s on 16 vCPUs (AMD EPYC).", "ωB97X-D3(BJ) relaxations of a neutral species, with its vibrations, and its single points in four functionals and with spin–orbit coupling, and its ions at that structure, its Hartree–Fock orbitals and its dipole in small fields, in PySCF (4 atoms): 63 s on 4 vCPUs (AMD EPYC).", "ωB97X-D3(BJ) relaxations of a cation, with its vibrations, and its single points in four functionals and with spin–orbit coupling, in PySCF (4 atoms): 135 s on 4 vCPUs (AMD EPYC).", "ωB97X-D3(BJ) relaxations of an anion, with its vibrations, and its single points in four functionals and with spin–orbit coupling, in PySCF (4 atoms): 226 s on 4 vCPUs (AMD EPYC)."]}